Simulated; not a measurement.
{"formula": "Fr2NiF5", "space_group": "P4/mmm", "property": "magnetic ordering temperature, exchange couplings and magnons", "method": {"name": "r²SCAN+U (U = 2.4 eV on Ni) fit to collinear orders' energies, with a classical Monte Carlo", "program": "The DFT code and UppASD 6.0.2", "known_error": "On oxides and fluorides with a U it was mostly too low, and came within a quarter of the measured ordering temperature for 7 of 9 in our first test but only 1 of 11 in a second, where it gave 0.1 to 2 times the measured one, and it was far too high for a ferromagnetic iodide."}, "notes": ["The couplings are from the energies of collinear orders, with the relaxed crystal held. 14 runs were made, in cells of up to 32 atoms. The k-meshes have 16 to 36 points.", "The Curie–Weiss temperature is much rougher than an ordering temperature, and can have the wrong sign where couplings compete.", "A coupling's neighbours are the number of such pairs that an atom of its first site has, on average.", "With the same couplings, quantum spins S would have mean-field and Curie–Weiss temperatures (S + 1)/S times as large as these classical ones.", "With a U the couplings and magnons may still be too strong. Classical spins order too low, which can hide that in the temperature.", "The values leave out spin–orbit coupling.", "The remaining notes are on the crystal's structure and ground state.", "Nearly all the compounds of Fr from which the hull is built are copies of like elements' compounds, so a missing competing phase is likelier than usual.", "In our tests on five chlorides and bromides, the gap in r²SCAN with a U was up to 1.5 eV too narrow. We have tested no fluoride, whose gap may be several eV too narrow.", "r²SCAN+U can choose the wrong magnetic order, or give one to a crystal that really has none."], "caution": "Some of these results are doubtful; see the notes after them.", "values": {"neel_temperature_K": null, "mean_field_temperature_K": 239, "curie_weiss_temperature_K": -246, "model_keeps_the_order": true, "magnon_bandwidth_meV": 122, "fastest_magnon_speed_km_per_s": 77, "mean_spins_with_what_they_induce_μB": {"Ni": 1.0}, "chief_couplings": [{"pair": "Ni–Ni", "distance_Å": 4.15, "neighbours": 2, "spins": "opposed", "J_meV": -31.3}, {"pair": "Ni–Ni", "distance_Å": 6.54, "neighbours": 4, "spins": "parallel", "J_meV": 0.0}, {"pair": "Ni–Ni", "distance_Å": 8.3, "neighbours": 2, "spins": "parallel", "J_meV": -0.42}]}, "structure": {"cell": {"a": 6.543, "c": 4.151}, "sites": [["Fr", "2e", 0, 0.5, 0.5], ["Ni", "1a", 0, 0, 0], ["F", "1b", 0, 0, 0.5], ["F", "4j", 0.1962, 0.1962, 0]], "relaxed_in": "r²SCAN+U (U = 2.4 eV on Ni)", "starting_structure": "a guess, made by putting other elements into another crystal's structure, with its cell estimated from like compounds, by learned potentials and a fit to DFT's volumes"}, "ground_state": {"method": "r²SCAN+U", "program": "dft", "energy_above_hull_meV_per_atom": 0, "magnetic_order": "antiferromagnetic"}, "notes_on_the_results": {"notes": ["They are fitted to E = −Σ J e·e over pairs of unit vectors, so a positive J favours parallel spins. There are 4 couplings, out to 8.3 Å, which take in those of longer bonds. Of the couplings, 1 is too small to tell from none, and taken as none. The fit misses the energies by 0.00 meV per spin, where those energies span 63 meV per spin.", "All of one atom's couplings add up to: Ni +61.8 meV. In such a sum each counts as positive where it favours this order. In the model, parallel spins lie 63 meV per spin above this order, with the structure held.", "This order isn't quite stable in the model, but cooling it in UppASD finds nothing that is lower by a thousandth of its energy.", "In a classical Monte Carlo (UppASD) it orders at 7.0 K, against 239 K in mean field. Its couplings of over a twentieth of the strongest join the spins only into chains. The Monte Carlo's figure then rests on what little holds the order together, and on the shape of the sample that was simulated, so it isn't given as a value. Whether and where the real crystal orders would also depend on quantum fluctuations and on the anisotropy, which is left out.", "The magnons are from linear spin-wave theory without anisotropy. The long waves' speed in the slowest direction couldn't be settled."]}, "run_times": {"this_property": ["r²SCAN+U single point, 12 runs (spin-polarised): from 32 s (16 atoms, 3×3×3 k-mesh) to 2.6 min (32 atoms, 16 k-points) on 4 vCPUs (Intel Xeon), summing to 15 min.", "r²SCAN+U single point, 2 runs (32 atoms, 18 k-points, spin-polarised): 18 to 24 s each on 16 vCPUs (AMD EPYC).", "UppASD, classical Heisenberg Monte Carlo temperature scan with the model's ground state and spin waves (2 spins and 8 couplings per cell, supercells of some thousands of spins): 31 s on 16 vCPUs (AMD EPYC).", "Together these used 81 vCPU-minutes."]}}